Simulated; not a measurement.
{"material": "amorphous Sn₅₀In₁₈Si₁₈Ga₁₄ oxide", "nominal_atomic_percent": {"Ga": 4.93, "In": 6.34, "O": 64.79, "Si": 6.34, "Sn": 17.61}, "how_its_cells_were_made": "The learned potential PET-MAD-S 1.6 cooled 6 melts of about 100 atoms (starting temperature 3200 to 3800 K) at 70 to 84 K/ps, with its pressure corrected to DFT's, to 45% of their starting temperature, and then to 300 K in a few ps. VASP, in r²SCAN+rVV10 without spin, then relaxed each glass's atoms and volume at 0 K. Springs kept the hot anions from pairing. So fast a quench leaves more disorder than a real glass has, and the composition may really crystallise or unmix.", "cell": "Number 4 of 6. One cell's values scatter about the glass's.", "atoms_in_the_cell": {"Ga": 5, "In": 7, "O": 66, "Si": 6, "Sn": 18}, "structure": {"method": "A learned potential's quench, last relaxed in r²SCAN+rVV10 by our DFT code.", "cubic_cell_side_angstrom": 10.779, "positions_angstrom": {"Ga": [[0.64, 5.81, 4.07], [2.15, 8.71, 4.11], [5.43, 9.22, 2.9], [8.09, 3.03, 10.47], [6.61, 8.02, 7.42]], "In": [[0.92, 7.54, 9.76], [8.68, 6.28, 9.58], [2.78, 1.27, 9.45], [3.6, 8.82, 7.19], [6.99, 2.72, 2.86], [2.71, 4.45, 0.1], [7.82, 7.98, 4.43]], "O": [[6.92, 6.24, 5.35], [10.48, 6.53, 5.46], [7.7, 9.26, 2.34], [2.5, 10.59, 7.86], [10.45, 6.75, 8.21], [7.34, 10.13, 10.06], [4.9, 2.84, 2.35], [3.04, 7.76, 5.38], [6.54, 1.83, 4.72], [9.99, 9.91, 1.56], [8.93, 6.77, 3.07], [1.17, 10.04, 3.3], [0.75, 9.76, 6.11], [7.26, 7.32, 0.67], [3.6, 2.62, 4.95], [5.5, 9.34, 8.35], [0.85, 3.2, 10.65], [9.43, 9.3, 4.57], [1.91, 8.85, 0.44], [0.79, 0.47, 10.13], [6.87, 2.45, 9.07], [2.07, 2.77, 8.16], [4.16, 5.47, 9.2], [1.6, 5.17, 9.04], [8.45, 1.1, 2.83], [1.67, 6.24, 0.5], [8.12, 3.81, 5.51], [3.57, 8.68, 2.83], [1.35, 1.57, 5.91], [4.63, 7.35, 0.31], [4.93, 0.29, 3.21], [5.48, 9.86, 1.12], [9.56, 0.96, 5.43], [7.29, 4.84, 2.6], [2.81, 0.94, 0.91], [10.18, 1.87, 8.24], [8.94, 3.47, 1.42], [3.04, 5.1, 6.8], [9.39, 5.88, 0.86], [5.81, 7.24, 2.98], [5.04, 7.28, 6.87], [8.57, 5.64, 7.21], [6.93, 7.23, 9.01], [3.97, 5.42, 1.77], [9.18, 4.2, 9.44], [2.56, 7.42, 8.36], [7.77, 0.41, 7.26], [4.72, 5.06, 4.42], [8.15, 8.45, 6.58], [4.71, 0.55, 9.92], [9.11, 1.25, 10.49], [10.25, 4.62, 3.09], [9.76, 8.04, 10.36], [6.75, 1.7, 0.95], [5.87, 8.91, 4.77], [6.2, 4.44, 7.29], [4.07, 3.01, 10.2], [0.13, 4.37, 6.9], [0.35, 1.38, 2.36], [9.93, 10.07, 8.5], [3.18, 10.42, 5.45], [1.77, 4.42, 4.5], [6.63, 4.63, 10.67], [5.11, 1.18, 7.04], [2.1, 3.65, 2.01], [1.46, 7.16, 3.14]], "Si": [[8.9, 5.17, 2.24], [2.89, 5.8, 8.22], [7.35, 5.01, 6.33], [10.18, 5.87, 6.88], [10.16, 0.67, 9.32], [1.86, 0.14, 6.37]], "Sn": [[7.98, 1.95, 6.08], [0.25, 3.61, 8.79], [2.12, 3.41, 6.21], [4.77, 1.07, 1.2], [6.21, 0.53, 8.61], [6.02, 8.59, 10.34], [5.91, 5.96, 1.41], [8.03, 0.1, 1.09], [1.23, 10.55, 1.26], [4.73, 0.98, 5.09], [9.53, 9.91, 6.57], [10.05, 0.12, 3.58], [0.19, 3.2, 1.73], [4.9, 6.93, 4.89], [9.07, 7.96, 1.43], [2.9, 7.37, 1.51], [5.5, 3.99, 9.11], [3.52, 3.97, 3.36]]}}, "density": {"method": "The volume that VASP's r²SCAN+rVV10 gave after the learned potential's quench.", "known_error": "It was 4% from the measured density (root mean square) in 45 oxide glasses and dense films.", "g_per_cm3": 5.98}, "thermal_conductivity": {"method": "Calculated by the harmonic theory of Allen and Feldman, in r²SCAN+rVV10 without spin, by our plane-wave PAW DFT code. That relaxed the cell's atoms again at its volume, to 0.003 eV/Å, and found its force constants by perturbation theory, at 500 eV and Γ. They were interpolated to 4×4×4 wavevectors, with the long-ranged forces of the Born charges. A mode's diffusivity sums its couplings to the others by the heat flux, and we gave that sum's delta function a Gaussian's standard deviation of 1.1 meV, which is four spacings of the lower half of the modes. The modes have Bose–Einstein statistics, and the structure is frozen at every temperature. Anharmonicity, the long free paths of sound waves, any electrons' heat and a film's interfaces are left out.", "known_error": "It usually reads low, and it failed its check on films. For about 55 bulk oxide glasses at room temperature, it gave a median 0.8 of the measured value, and 0.65 to 1.1 for eight in ten. About a quarter of those were measured as diffusivities, which we multiplied by our own heat capacities. For 19 oxide and nitride films the median was 0.8 too, but that range was 0.5 to 1.6, and it predicted the changes between one laboratory's films no better than assuming none. In–Zn and In–Ga–Zn oxides read 0.45 to 0.75, and no oxide of Hf or Zr could be checked. Other temperatures are nearly unchecked, and the cold values can be much lower still, as Si₃N₄'s was at 100 K.", "at_300_k_w_per_m_k": 0.762, "along_x_y_and_z_at_300_k_w_per_m_k": [0.738, 0.755, 0.793], "by_temperature_w_per_m_k": {"100 K": 0.411, "150 K": 0.551, "200 K": 0.648, "250 K": 0.715, "300 K": 0.762, "400 K": 0.821, "500 K": 0.853, "600 K": 0.873}}, "dielectric_response": {"method": "Perturbation theory in r²SCAN+rVV10 by our DFT code, on a shifted 2×2×2 mesh, with the ions' part from the harmonic modes at Γ. One soft mode can dominate that part in a cell.", "known_error": "These weren't themselves checked against measurements. In 356 oxide cells both constants were a median 2% above those of a method in VASP, whose static constant erred by about 25% against measured oxides. That one was 1.6 to 1.8 times too high for five of nine films with much La or Zr, and only 0.4 to 0.6 of the four highest measured constants, those of Nb₂O₅, SrTa₂O₆, LaLuO₃ and a bismuth borate.", "electronic_dielectric_constant": 3.93, "static_dielectric_constant": 12.7, "mean_born_charges_e": {"Ga": 3.12, "In": 3.41, "O": -2.01, "Si": 3.38, "Sn": 4.05}}, "run_times": ["r²SCAN+rVV10 relaxation, perturbation theory with a field and Allen–Feldman sums in our DFT code (102 atoms): 546 s on 16 vCPUs (AMD EPYC)."]}